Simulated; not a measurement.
{"material": "amorphous SiO₂/largely crystalline HfO₂ with an oxide layer of 50% Al and 50% Sn", "family": "dipole layers between amorphous silica and largely crystalline hafnia", "design": {"dopant": "Al", "codopant": "Sn", "share": 50}, "added_cations_1e14_per_cm2": {"Al": 3.63, "Sn": 3.63}, "method": "Learned potentials made this structure. NEP89 quenched the two films, and PET-MAD relaxed them, and then, with every mass set to 25 u, melted the middle of the stack at 5000 K, held it at 3200 K for 4.5 ps, cooled it to 1400 K in 9 ps and then to 100 K, and relaxed it. r²SCAN at 500 eV (PAW, Γ point, dipole correction) then relaxed it for up to 12 steps, towards 0.12 eV/Å. Atoms tagged 0 stayed where the potentials put them, and those tagged 2 moved as one body. The undoped stacks' and crystalline oxides' values were calculated beforehand in the DFT code, with the same PAW files. A threshold shift is the vacuum step of a blank, which is the same stack with a layer of HfO₂, less this stack's.", "check_against_measurements": "This method missed its check: for six elements, differences between mean shifts were 0.32 V off, where 0.25 was allowed and predicting no change gives 0.44. That supports a large change's direction, and not its size. The other quantities are unchecked. Measured with Al alone, in other stacks: +40 mV for each 10¹⁴/cm² (Suarez-Segovia et al., IEEE Electron Device Letters), and +0.12 V for 0.56 nm of its oxide (Zheng et al., IEEE Transactions on Electron Devices, 2022). No measured shift was compared for Sn.", "limits": "There is no silicon channel, gate metal or fixed charge, and the layer was put at the interface by hand. The potentials have no explicit long-range electrostatics. PET-MAD's energies favour large dipoles more than r²SCAN's do, so it probably exaggerates differences between layers. The slab's free faces can set its gap. The melt's height is fixed by an assumed volume for each oxide, which the added thickness mostly repeats.", "note": "This is one small glass. Its step scatters from glass to glass by 0.6 to 1.2 V, depending on the layer, so only the mean of many is a prediction. A state's shares are as the DFT code divides it among the atoms, and another division would give other shares.", "zero_of_the_shifts": "The blank only adds HfO₂ to HfO₂, which should shift nothing, yet its vacuum step lies 0.26 ± 0.05 V from that of the stack with no layer, for an unknown cause. So the zero of these shifts is unsure by about that much, and those from the blank were mostly more negative than the measured ones.", "threshold_shift_of_all_cells_V": {"mean": 0.034, "standard_error": 0.079, "cells": 118, "mean_from_the_stack_with_no_layer": 0.298}, "r2SCAN": {"vacuum_step_hafnia_less_silica_eV": -1.888, "slab_gap_eV": 3.249, "highest_filled_state_shares": {"O": 0.95, "Si": 0.01, "Hf": 0.02, "Sn": 0.01, "Al": 0.01}, "lowest_empty_state_shares": {"O": 0.56, "Si": 0.02, "Hf": 0.13, "Sn": 0.28, "Al": 0.02}, "threshold_shift_V": 0.621, "largest_force_left_eV_per_angstrom": 0.088, "dopants": {"Al": {"effective_coordination_number": 4.59, "oxygen_bond_angstrom": 1.816, "share_of_its_oxygens_on_Si": 0.39, "share_of_its_oxygens_on_Hf": 0.83}, "Sn": {"effective_coordination_number": 4.96, "oxygen_bond_angstrom": 2.028, "share_of_its_oxygens_on_Si": 0.35, "share_of_its_oxygens_on_Hf": 0.75}}, "Si_O_Si_bridges": 40, "oxygens_on_one_Si": 16, "O_O_bonds": 0}, "structure_from_the_learned_potentials": {"cell_angstrom": [10.5, 10.5, 29.0], "elements": "O O Si O O O O O O Si Si O Si Si Si O O O Si O O O Si O O O Si Si O O Si O O O Si O Si O O Si O O O O O Si O Si O Si Si O O Si Si Si O O O O O Si O O O O Si Si O O O O Hf O O Hf Hf O O Hf O O O Hf O O O O O O O O O Hf O O O Hf Hf O O Hf O Hf O O Hf O Hf O Hf O O O Hf O Hf Hf O O O O O Hf Hf O Hf Hf Hf Hf O O O O O O Hf O O O O Hf O O O O O O O O O O Sn Sn O Al O O O Al O Al Al Sn Sn O", "tags": "0111101110000010111110111110000101101110001000100110001101101110110101012112212111112221121122221122211112222121211112222211211211111122112222221111111111111111111111", "positions_angstrom": [[4.499, 5.243, 8.156], [2.101, 2.65, 9.696], [8.063, 9.34, 14.887], [5.934, 3.958, 13.55], [4.044, 7.758, 11.979], [5.368, 9.921, 7.986], [0.749, 7.896, 14.102], [9.485, 2.946, 12.62], [0.679, 0.878, 14.412], [0.792, 3.009, 8.807], [7.914, 2.068, 6.532], [8.447, 5.785, 8.666], [2.76, 0.124, 5.792], [0.438, 2.083, 6.022], [7.919, 5.928, 10.223], [2.792, 8.955, 5.379], [0.008, 4.535, 15.089], [7.914, 7.436, 10.912], [1.985, 8.103, 15.146], [8.948, 5.056, 11.137], [10.124, 8.537, 11.679], [0.823, 3.657, 5.637], [4.567, 8.552, 10.691], [6.189, 1.115, 9.972], [9.419, 9.312, 15.849], [8.026, 10.17, 11.352], [2.128, 2.914, 11.29], [3.788, 9.513, 8.18], [1.086, 4.467, 8.088], [6.609, 2.054, 5.527], [2.963, 7.455, 6.21], [5.141, 7.458, 9.628], [4.731, 3.863, 5.902], [6.393, 5.316, 10.172], [4.926, 5.839, 9.646], [4.02, 1.155, 5.374], [3.227, 6.363, 12.067], [7.071, 8.142, 18.285], [5.643, 9.491, 11.379], [8.201, 5.135, 7.209], [9.337, 1.757, 5.779], [6.716, 5.608, 6.64], [1.053, 4.123, 11.596], [8.079, 3.522, 7.237], [2.84, 0.066, 7.411], [6.01, 0.874, 8.402], [7.885, 2.925, 15.116], [5.057, 2.26, 6.06], [9.622, 5.495, 6.439], [9.949, 3.789, 11.314], [6.824, 4.148, 14.882], [3.342, 8.028, 7.687], [1.396, 0.926, 5.332], [5.08, 5.308, 6.627], [1.82, 0.603, 13.238], [0.962, 8.232, 12.493], [7.493, 1.018, 7.723], [1.499, 1.614, 12.046], [7.582, 5.54, 14.982], [1.676, 6.366, 6.226], [3.732, 5.541, 10.731], [6.517, 0.331, 11.357], [10.014, 3.042, 9.834], [4.261, 6.503, 5.829], [3.548, 9.479, 9.802], [1.696, 6.936, 11.878], [0.707, 5.04, 6.576], [8.513, 8.675, 11.818], [0.707, 1.94, 7.604], [3.62, 3.105, 11.809], [5.08, 1.998, 7.673], [5.668, 4.124, 16.078], [9.046, 4.664, 22.129], [5.442, 10.185, 19.846], [4.159, 8.361, 17.834], [3.795, 2.078, 23.234], [7.295, 2.078, 23.236], [3.453, 5.662, 13.517], [5.544, 6.027, 23.61], [2.055, 9.048, 18.315], [1.962, 2.221, 19.575], [5.465, 4.84, 19.938], [6.882, 5.506, 17.867], [9.028, 8.884, 18.084], [0.291, 8.801, 21.853], [9.048, 3.222, 23.658], [3.794, 8.8, 21.85], [0.419, 7.746, 17.92], [4.92, 0.169, 15.968], [3.799, 6.078, 21.651], [4.025, 2.603, 17.842], [3.478, 8.318, 14.631], [7.289, 8.799, 21.852], [9.039, 9.913, 22.136], [7.293, 6.08, 21.651], [9.04, 0.778, 23.609], [2.127, 4.899, 19.971], [0.241, 6.306, 19.568], [5.542, 9.917, 22.139], [7.299, 3.55, 21.843], [2.044, 3.22, 23.652], [0.219, 1.059, 19.609], [9.179, 2.228, 19.54], [5.753, 3.75, 18.167], [9.043, 5.122, 20.021], [0.295, 6.081, 21.65], [5.547, 4.666, 22.128], [5.543, 0.782, 23.615], [0.292, 7.324, 23.239], [9.112, 7.562, 19.673], [3.793, 7.324, 23.239], [3.157, 0.268, 17.897], [9.039, 8.468, 23.664], [5.663, 2.209, 19.694], [9.864, 2.788, 14.572], [1.996, 10.133, 20.032], [7.401, 6.399, 19.592], [0.293, 2.077, 23.233], [2.042, 6.025, 23.606], [3.797, 3.549, 21.841], [2.043, 0.778, 23.606], [0.291, 0.83, 21.65], [5.44, 7.347, 19.998], [7.49, 1.202, 19.425], [7.289, 7.324, 23.24], [1.672, 9.408, 16.099], [3.372, 1.467, 16.17], [2.042, 9.912, 22.134], [3.914, 5.241, 15.424], [3.813, 6.216, 19.544], [2.218, 7.443, 19.602], [9.056, 10.156, 19.966], [0.272, 10.34, 17.942], [1.636, 2.413, 16.726], [3.801, 0.83, 21.652], [2.043, 8.467, 23.662], [3.871, 1.203, 19.53], [9.62, 1.551, 16.205], [7.29, 0.83, 21.653], [0.295, 3.55, 21.839], [5.54, 8.471, 23.668], [2.047, 4.664, 22.128], [9.043, 6.027, 23.608], [5.546, 3.224, 23.654], [8.84, 6.941, 16.839], [3.587, 5.115, 17.69], [3.254, 0.945, 13.958], [5.236, 6.669, 15.94], [7.147, 2.432, 17.666], [0.516, 5.009, 17.951], [1.814, 9.614, 12.615], [6.945, 8.357, 15.621], [0.015, 6.064, 16.318], [2.094, 3.709, 18.202], [1.977, 6.628, 15.92], [0.173, 0.11, 16.073], [3.668, 3.195, 14.995], [6.098, 1.282, 12.575], [7.538, 0.333, 14.938], [7.11, 6.565, 16.336], [7.838, 0.091, 17.738], [7.846, 1.376, 16.364], [5.544, 8.711, 18.937], [4.672, 2.443, 13.289], [4.949, 8.719, 15.885], [8.249, 8.638, 13.432]]}, "structure_after_r2SCAN": {"cell_angstrom": [10.5, 10.5, 29.0], "elements": "O O Si O O O O O O Si Si O Si Si Si O O O Si O O O Si O O O Si Si O O Si O O O Si O Si O O Si O O O O O Si O Si O Si Si O O Si Si Si O O O O O Si O O O O Si Si O O O O Hf O O Hf Hf O O Hf O O O Hf O O O O O O O O O Hf O O O Hf Hf O O Hf O Hf O O Hf O Hf O Hf O O O Hf O Hf Hf O O O O O Hf Hf O Hf Hf Hf Hf O O O O O O Hf O O O O Hf O O O O O O O O O O Sn Sn O Al O O O Al O Al Al Sn Sn O", "tags": "0111101110000010111110111110000101101110001000100110001101101110110101012112212111112221121122221122211112222121211112222211211211111122112222221111111111111111111111", "positions_angstrom": [[4.499, 5.243, 8.156], [2.109, 2.632, 9.651], [8.025, 9.08, 14.711], [5.893, 3.751, 13.371], [4.028, 7.618, 11.915], [5.368, 9.921, 7.986], [0.736, 7.676, 13.874], [9.439, 2.771, 12.539], [0.641, 0.608, 14.233], [0.792, 3.009, 8.807], [7.914, 2.068, 6.532], [8.447, 5.785, 8.666], [2.76, 0.124, 5.792], [0.438, 2.083, 6.022], [7.91, 5.822, 10.203], [2.792, 8.955, 5.379], [-0.011, 4.324, 14.912], [7.851, 7.339, 10.81], [1.966, 7.864, 14.92], [8.939, 4.978, 11.146], [10.102, 8.386, 11.479], [0.823, 3.657, 5.637], [4.571, 8.453, 10.657], [6.169, 1.059, 9.982], [9.382, 9.014, 15.656], [8.046, 10.068, 11.258], [2.103, 2.802, 11.247], [3.788, 9.513, 8.18], [1.086, 4.467, 8.088], [6.609, 2.054, 5.527], [2.963, 7.455, 6.21], [5.167, 7.369, 9.608], [4.731, 3.863, 5.902], [6.404, 5.183, 10.147], [4.959, 5.755, 9.63], [4.02, 1.155, 5.374], [3.204, 6.224, 11.951], [6.992, 7.845, 18.096], [5.671, 9.356, 11.356], [8.201, 5.135, 7.209], [9.337, 1.757, 5.779], [6.716, 5.608, 6.64], [1.031, 3.992, 11.627], [8.079, 3.522, 7.237], [2.84, 0.066, 7.411], [6.01, 0.874, 8.402], [7.873, 2.677, 14.953], [5.057, 2.26, 6.06], [9.622, 5.495, 6.439], [9.925, 3.695, 11.303], [6.809, 3.891, 14.688], [3.342, 8.028, 7.687], [1.396, 0.926, 5.332], [5.08, 5.308, 6.627], [1.785, 0.392, 13.055], [0.939, 8.053, 12.275], [7.493, 1.018, 7.723], [1.475, 1.457, 11.913], [7.549, 5.289, 14.778], [1.676, 6.366, 6.226], [3.759, 5.39, 10.668], [6.534, 0.203, 11.311], [10.006, 3.004, 9.809], [4.261, 6.503, 5.829], [3.566, 9.425, 9.805], [1.688, 6.78, 11.647], [0.707, 5.04, 6.576], [8.503, 8.551, 11.668], [0.707, 1.94, 7.604], [3.607, 2.963, 11.726], [5.08, 1.998, 7.673], [5.644, 3.831, 15.875], [8.948, 4.279, 21.88], [5.335, 9.832, 19.627], [4.085, 8.071, 17.593], [3.696, 1.692, 22.986], [7.196, 1.693, 22.988], [3.365, 5.49, 13.385], [5.445, 5.641, 23.361], [1.996, 8.723, 18.074], [1.861, 1.885, 19.328], [5.337, 4.466, 19.702], [6.788, 5.212, 17.658], [8.947, 8.578, 17.855], [0.192, 8.415, 21.604], [8.949, 2.836, 23.41], [3.696, 8.414, 21.601], [0.35, 7.422, 17.666], [4.887, -0.093, 15.784], [3.7, 5.693, 21.402], [3.937, 2.303, 17.632], [3.451, 8.133, 14.418], [7.19, 8.413, 21.603], [8.941, 9.527, 21.887], [7.194, 5.694, 21.402], [8.942, 0.393, 23.36], [2.034, 4.539, 19.729], [0.152, 5.959, 19.334], [5.444, 9.531, 21.89], [7.2, 3.164, 21.594], [1.945, 2.834, 23.404], [0.134, 0.724, 19.381], [9.089, 1.886, 19.355], [5.689, 3.418, 17.935], [8.954, 4.778, 19.765], [0.196, 5.695, 21.401], [5.449, 4.281, 21.879], [5.445, 0.396, 23.366], [0.193, 6.938, 22.99], [9.055, 7.229, 19.44], [3.694, 6.939, 22.99], [3.084, -0.037, 17.676], [8.94, 8.082, 23.415], [5.586, 1.859, 19.465], [9.874, 2.547, 14.464], [1.894, 9.776, 19.792], [7.339, 6.09, 19.363], [0.194, 1.691, 22.984], [1.944, 5.639, 23.357], [3.698, 3.163, 21.592], [1.944, 0.392, 23.357], [0.192, 0.444, 21.401], [5.344, 6.992, 19.764], [7.408, 0.862, 19.201], [7.191, 6.938, 22.991], [1.626, 9.153, 15.885], [3.305, 1.16, 15.954], [1.944, 9.526, 21.885], [3.87, 4.977, 15.251], [3.725, 5.856, 19.314], [2.143, 7.094, 19.344], [8.965, 9.806, 19.724], [0.208, 10.015, 17.722], [1.544, 2.111, 16.465], [3.702, 0.444, 21.403], [1.944, 8.082, 23.413], [3.796, 0.88, 19.308], [9.568, 1.255, 16.039], [7.192, 0.444, 21.404], [0.196, 3.164, 21.59], [5.441, 8.085, 23.419], [1.948, 4.278, 21.879], [8.945, 5.641, 23.359], [5.447, 2.838, 23.405], [8.76, 6.641, 16.667], [3.479, 4.802, 17.435], [3.222, 0.704, 13.776], [5.195, 6.403, 15.741], [7.104, 2.127, 17.466], [0.445, 4.703, 17.706], [1.795, 9.427, 12.398], [6.908, 8.094, 15.435], [-0.018, 5.859, 16.119], [1.995, 3.377, 17.953], [1.958, 6.409, 15.717], [0.121, -0.175, 15.869], [3.624, 2.94, 14.834], [6.116, 1.091, 12.573], [7.509, 0.071, 14.742], [7.052, 6.281, 16.133], [7.76, -0.219, 17.503], [7.798, 1.105, 16.159], [5.444, 8.365, 18.722], [4.644, 2.228, 13.156], [4.92, 8.457, 15.676], [8.235, 8.408, 13.262]]}, "run_times": ["melt and quench of 2 cells with the learned potential PET-MAD, 64 runs (166 atoms): 2,218 to 4,771 s each on 4 vCPUs (AMD EPYC, Intel Xeon).", "r²SCAN relaxation, 128 runs (166 atoms): 93 to 1,556 s each on 16 vCPUs (AMD EPYC, Intel Xeon).", "HSE06 single point, 4 runs (166 atoms): 420 to 564 s each on 16 vCPUs (AMD EPYC)."]}